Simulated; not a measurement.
{"formula": "SrRh2As2", "space_group": "I4/mmm", "property": "surface energy and work function", "of": {"face": "(0 0 1)", "termination": "half a plane of Sr, with As at 1.67 Å beneath it as cut"}, "method": {"name": "r²SCAN on a slab", "program": "dft", "known_error": "In our r²SCAN tests, work functions were 0.2 eV too low on average and up to 0.7 (37 faces of 16 crystals), and five elements' mean surface energies within 21% of measurement; compounds' are untested."}, "notes": ["The surface stress is rough: in our test on one face of a metal, it went from 0.8 to 1.9 N/m with the mesh and the thickness.", "The cut leaves half of one plane on each side, and a face that ends in a whole plane can have very different values.", "The cut breaks 24.5 Sr–As (3.31 Å) bonds per nm², for the two new faces together.", "The slab is bare and stoichiometric. A learned potential (PET-OMat) chose its cut and starting positions, from which r²SCAN relaxed it. A reconstruction may have been missed, and no other thickness was tried.", "The remaining notes are on the crystal's structure and ground state.", "A real form can lie above another if it is made at high pressure or temperature. DFT can also misrank two forms, as r²SCAN puts rutile above anatase, and hcp Co above bcc."], "values": {"surface_energy_J_per_m2": 0.67, "work_function_eV": 1.61, "tensile_surface_stress_averaged_over_directions_N_per_m": 0.7, "outer_atoms_move_out_from_slab_middle_A": {"Sr": -0.52}}, "structure": {"cell": {"a": 4.044, "c": 12.202}, "sites": [["Sr", "2a", 0, 0, 0], ["Rh", "4d", 0, 0.5, 0.25], ["As", "4e", 0, 0, 0.3629]], "relaxed_in": "r²SCAN", "starting_structure": "a calculated one from the Materials Project", "slab": {"atoms": 30, "thickness_A": 18.3, "surface_cell": {"a": 5.72, "b": 5.72, "gamma": 90.0}}}, "ground_state": {"method": "r²SCAN", "program": "dft", "energy_above_hull_meV_per_atom": 8, "magnetic_order": "none"}, "notes_on_the_results": {"notes": ["Another cut of this face gives 0.71 J/m², as the mean of its two sides.", "The remaining notes are on the crystal's structure and ground state.", "The crystal lies 8 meV per atom above another structure of this formula, one from our own calculations in space group P2_1/c."]}, "run_times": {"this_property": ["The learned potential PET-OMat, first guess at the structure, which DFT may not use (5 atoms): 8 s on 4 vCPUs (AMD EPYC).", "The learned potential PET-OMat, screening and relaxations of candidate slabs, 3 runs (at most 112 atoms): from 31 s (1 face) to 1.9 min (12 faces) on 16 vCPUs (AMD EPYC), summing to 3.0 min.", "r²SCAN relaxation in a fixed cell, 5 runs (cell with vacuum): from 14 s (15 atoms, 81 k-points, 4 steps) to 49 s (25 atoms, 45 k-points, 6 steps) on 16 vCPUs (AMD EPYC), summing to 3.2 min.", "r²SCAN single point, 4 runs: from 35 s (5 atoms, 2,156 k-points) to 58 s (5 atoms, 2,254 k-points) on 4 vCPUs (AMD EPYC), summing to 3.1 min.", "r²SCAN single point, 6 runs: from 21 s (10 atoms, 1,100 k-points) to 63 s (25 atoms, 98 k-points, cell with vacuum) on 16 vCPUs (AMD EPYC), summing to 4.2 min.", "Together these used 3.0 vCPU-hours.", "These runs were for 5 cuts of its faces together."]}}